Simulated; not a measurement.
{"formula": "NaInCl2F2", "space_group": "P2/c", "property": "Bader charges", "method": {"name": "r²SCAN, with Bader's analysis of the density", "program": "our DFT code", "known_error": "In our tests on over 100 crystals, our DFT code's and VASP's mean charges of an element differed by 0.01 e in the median, and by about 0.3 e at most, in perchlorates, where our DFT code's match a calculation with all the electrons."}, "notes": ["A Bader charge is not an oxidation state: in a salt it's usually smaller, and in an alloy it also counts how the atoms share the space.", "Our own script averages the atoms' charges, and gives any maximum of the density on a bond between two like atoms of a non-metal or metalloid to those atoms.", "The remaining notes are on the crystal's structure and ground state.", "The gap of a halide in r²SCAN is typically 25 to 35% too narrow, by our tests."], "structure": {"cell": {"a": 5.834, "b": 6.506, "c": 6.379, "beta": 106.89}, "sites": [["Na", "2e", 0, 0.0521, 0.25], ["In", "2f", 0.5, 0.6656, 0.25], ["Cl", "4g", 0.257, 0.3688, 0.0172], ["F", "4g", 0.25, 0.1251, 0.586]], "relaxed_in": "r²SCAN", "starting_structure": "a calculated one, made by putting other elements into a structure from the Materials Project or the Crystallography Open Database and relaxing it with the learned potential PET-OMat"}, "values": {"mean_charges_e": {"Na": 0.91, "In": 1.94, "Cl": -0.63, "F": -0.8}, "mean_basin_volumes_Å3": {"Na": 9.2, "In": 12.8, "Cl": 29.2, "F": 17.6}}, "ground_state": {"method": "r²SCAN", "program": "our DFT code", "energy_above_hull_meV_per_atom": 43, "magnetic_order": "none"}, "run_times": {"this_property": ["Our DFT code, r²SCAN single point with Bader charges (12 atoms, 160 k-points): 15 s on 4 vCPUs (Intel Xeon)."]}}